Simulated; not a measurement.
{"formula": "Cu2In2Se3S", "space_group": "C2", "property": "point defect", "of": {"defect": "Cu vacancy"}, "method": {"name": "HSE06 supercell at one k-point, with the atoms held where r²SCAN left them after a search in PBEsol, and corrected for its size", "program": "VASP 6.6.1, with our DFT code for the band gap and the permittivities, and pydefect 0.10.1 for the correction", "known_error": "This sort of defect wasn't checked systematically, but donors' levels deeper than 0.1 eV were 0.3 eV from measured ones on average, and anion vacancies' 0.5 eV."}, "notes": ["A shallow level's depth isn't the hybrid's own, since the model takes its mass and permittivity from the study in r²SCAN.", "The remaining notes are on the crystal's structure and ground state.", "r²SCAN puts Cu's and Ag's filled d levels too high, so such a compound's gap is typically 0.6 to 1.1 eV too narrow, and can close."], "caution": "Some of these results are doubtful; see the notes after them.", "values": {"host_band_gap_eV": 0.88, "stable_charges": [0, -1], "transition_levels": [{"charges": "0/-1", "above_valence_band_eV": 0.04, "below_conduction_band_eV": 0.84, "kind": "shallow acceptor"}]}, "structure": {"cell": {"a": 12.878, "b": 5.727, "c": 5.736, "beta": 116.42}, "sites": [["Cu", "4c", 0.118, 0, 0.8516], ["In", "4c", 0.1237, 0.4808, 0.3776], ["Se", "2a", 0, 0.7674, 0], ["Se", "4c", 0.2502, 0.2362, 0.2175], ["S", "2b", 0, 0.215, 0.5]], "relaxed_in": "r²SCAN", "starting_structure": "a calculated one, made by putting other elements into a structure from the Materials Project or the Crystallography Open Database and relaxing it with the learned potential PET-OMat"}, "ground_state": {"method": "r²SCAN", "program": "our DFT code", "energy_above_hull_meV_per_atom": 2, "magnetic_order": "none"}, "notes_on_the_results": {"notes": ["Charges from +1 to −1 were calculated, in a supercell of 48 atoms whose images lie 10.7 Å apart. There, at one mean-value k-point, away from Γ, VASP relaxed six defect structures with PBEsol, and then, with r²SCAN, the best at each charge that the defect held. A relaxation stops, often at its first step in the second functional, once it is predicted to gain under 4 meV more in the first or 8 meV in the second, and that gain is counted. One that runs out of steps may have up to 50 meV left. The size correction (after Kumagai and Oba) uses a static permittivity of 12.3 to 13.2 by axis, from our DFT code's perturbation theory with r²SCAN. That functional gives this crystal a direct gap of only 0.15 eV, so the permittivity is a rough one, from a coarse k-mesh that avoids the points of high symmetry.", "VASP then ran HSE06 on two of the defect's structures and on the perfect cell, with the atoms held. Those are the states that were stable in r²SCAN or might become so, and the hybrid hasn't tested any other charge. The valence-band top is the perfect cell's highest level, moved by r²SCAN's step from its k-point to the true top, and the gap of 0.9 eV is HSE06's by our DFT code.", "As the Fermi level rises through the gap, the defect's charge goes from 0 to −1. (0/−1) is shallow: no deeper state of its hole was found, and a hydrogen-like model with a calculated band mass of 0.44 free-electron masses binds it by roughly 0.037 eV. No positive state was found to be stable in the gap.", "Counting from the valence-band top, the study from r²SCAN's energies, in the same gap, has (0/−1) shallow, about 0.037 eV from the valence-band top by a hydrogen-like model.", "At a charge of −1, its nearest S (at first 2.27 Å away) moves by under 0.05 Å on average, and its 3 nearest Se (at first 2.44 Å away) move about 0.1 Å inwards.", "In HSE06 some of the charge is in a band at a charge of 0, so that state is left out.", "These further numbers aren't settled. A state at a charge of 0 isn't counted, since some of the charge is in a band. If it is counted, then by HSE06's own states, at 0 and −1, (0/−1) lies 0.08 eV above the valence-band top. The energy of so spread a hole depends on the cell. At its one k-point, the perfect crystal's highest filled level lies 0.13 eV below the valence-band top, and the hole gains up to 0.12 eV by exchange with itself."]}, "run_times": {"this_property": ["Our DFT code, r²SCAN single point (8 atoms, 48 k-points): 13 s on 4 vCPUs (AMD EPYC).", "Our DFT code, HSE06 single point, 2 runs (8 atoms, 75 k-points): 71 s to 1.7 min each on 16 vCPUs (AMD EPYC).", "Our DFT code, HSE06 single point with band energies (8 atoms, 75 k-points, bands at 5 k-points): 98 s on 16 vCPUs (AMD EPYC).", "Our DFT code, r²SCAN single point with band energies (8 atoms, 5×5×5 k-mesh, bands at 4 k-points): 17 s on 4 vCPUs (AMD EPYC).", "Our DFT code, r²SCAN DFPT permittivity and Born charges with their ground state (8 atoms, 50 k-points): 2.9 min on 16 vCPUs (AMD EPYC).", "Our DFT code, r²SCAN DFPT Γ-point phonons with their ground state (8 atoms, 50 k-points): 15 min on 16 vCPUs (AMD EPYC).", "pydefect, finite-size charge corrections, 6 runs: 2 s each on 4 vCPUs, summing to 12 s.", "Its runs, timed or not, include those on the perfect crystal, and the semilocal search for the defect's structures."]}}